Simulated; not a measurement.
{"formula": "TiNb2O7", "space_group": "Cm", "property": "band gap under pressure", "method": {"name": "r²SCAN, from cells of slightly less and more volume with the shape and atoms relaxed, at 0 K", "program": "dft", "known_error": "In our tests of r²SCAN on nine mostly stiff crystals without moments, the gap's dE/d ln V was on average 1.0 eV from the measured one and its dE/dP 7 meV per GPa, though a soft crystal's error per GPa can be many times that."}, "notes": ["The remaining notes are on the crystal's structure and ground state.", "The gap in r²SCAN is typically 20 to 30% too narrow, by our tests."], "caution": "Some of these results are doubtful; see the notes after them.", "values": {"gap_slope_with_pressure_meV_per_GPa": 1.4, "gap_slope_with_log_volume_eV": -0.25, "least_direct_gap_slope_with_log_volume_eV": null, "hydrostatic_bulk_modulus_GPa": 177}, "structure": {"cell": {"a": 20.367, "b": 3.803, "c": 11.987, "beta": 120.18}, "sites": [["Ti", "2a", 0, 0, 0], ["Ti", "2a", 0.1025, 0, 0.3494], ["Ti", "2a", 0.5156, 0, 0.6178], ["Nb", "2a", 0.6212, 0, 0.9738], ["Nb", "2a", 0.6968, 0, 0.6156], ["Nb", "2a", 0.7304, 0, 0.3474], ["Nb", "2a", 0.8146, 0, 0.9865], ["Nb", "2a", 0.891, 0, 0.6313], ["Nb", "2a", 0.9228, 0, 0.3564], ["O", "2a", 0.0191, 0, 0.3706], ["O", "2a", 0.0592, 0, 0.1827], ["O", "2a", 0.1006, 0, 0.9844], ["O", "2a", 0.183, 0, 0.5665], ["O", "2a", 0.2128, 0, 0.3654], ["O", "2a", 0.3063, 0, 0.9855], ["O", "2a", 0.407, 0, 0.6091], ["O", "2a", 0.4367, 0, 0.4081], ["O", "2a", 0.5197, 0, 0.9919], ["O", "2a", 0.559, 0, 0.788], ["O", "2a", 0.5995, 0, 0.6016], ["O", "2a", 0.6366, 0, 0.3892], ["O", "2a", 0.6843, 0, 0.175], ["O", "2a", 0.7097, 0, 0.9732], ["O", "2a", 0.7594, 0, 0.7883], ["O", "2a", 0.7855, 0, 0.5713], ["O", "2a", 0.8345, 0, 0.4027], ["O", "2a", 0.8605, 0, 0.184], ["O", "2a", 0.9106, 0, 1.0006], ["O", "2a", 0.9366, 0, 0.802], ["O", "2a", 0.9831, 0, 0.5844]], "relaxed_in": "r²SCAN", "starting_structure": "a calculated one from the Alexandria database"}, "ground_state": {"method": "r²SCAN", "program": "dft", "energy_above_hull_meV_per_atom": 8, "band_gap_eV": 2.5, "magnetic_order": "none"}, "notes_on_the_results": {"notes": ["With 2% less and more volume (steps of 0.02 in ln V), and the shape and atoms relaxed, the pressure changes by +3.60 and −3.47 GPa, which is a bulk modulus of 177 GPa. Each 1% of volume changes a by 0.35%, b by 0.27% and c by 0.40%, and the angles too.", "The r²SCAN gap changes by +2 meV when squeezed and by −8 meV when stretched, so dE/d ln V is −0.25 eV and dE/dP is 1.4 meV per GPa. The two sides differ, so that slope is rough.", "The least direct gap changes by +1 meV when squeezed and by −10 meV when stretched. Those make no single slope. The squeezed side alone gives a dE/d ln V of −0.05 eV and the stretched side −0.51, and neither counts as a result.", "Its elastic constants didn't settle whether the structure is mechanically stable, and these results are for it with its symmetry kept.", "A slope of under 1 eV in the volume is within the method's error, so even its sign is unsure."]}, "run_times": {"this_property": ["r²SCAN relaxation in a fixed cell, 9 runs (30 atoms, 120 k-points): from 40 s (5 steps) to 95 s (8 steps) on 16 vCPUs (AMD EPYC), summing to 11 min.", "r²SCAN single point with band energies, 3 runs (30 atoms, 24 k-points, bands at 30 k-points): 13 to 15 s each on 16 vCPUs, summing to 41 s.", "Together these used 3.1 vCPU-hours."]}}